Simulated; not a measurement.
{"formula": "Sr2Ta2O7", "space_group": "Cmc2_1", "property": "band gap under pressure", "method": {"name": "r²SCAN, from cells of slightly less and more volume with the shape and atoms relaxed, at 0 K", "program": "dft", "known_error": "In our tests of r²SCAN on nine mostly stiff crystals without moments, the gap's dE/d ln V was on average 1.0 eV from the measured one and its dE/dP 7 meV per GPa, though a soft crystal's error per GPa can be many times that."}, "notes": ["The slopes leave out spin–orbit coupling, which can change them.", "The remaining notes are on the crystal's structure and ground state.", "In a wide-gap oxide of Ti, V, Nb, Ta, Mo or W, the gap in r²SCAN is typically 0 to 15% below the measured edge of absorption, by our tests."], "caution": "Some of these results are doubtful; see the notes after them.", "values": {"gap_slope_with_pressure_meV_per_GPa": null, "gap_slope_with_log_volume_eV": null, "least_direct_gap_slope_with_log_volume_eV": null, "hydrostatic_bulk_modulus_GPa": null}, "structure": {"cell": {"a": 3.959, "b": 27.291, "c": 5.7}, "sites": [["Sr", "4a", 0, 0.0533, 0], ["Sr", "4a", 0, 0.2133, 0.4835], ["Ta", "4a", 0, 0.3402, 0.4918], ["Ta", "4a", 0, 0.4449, 0.9975], ["O", "4a", 0, 0.0471, 0.501], ["O", "4a", 0, 0.1494, 0.9979], ["O", "4a", 0, 0.292, 0.7231], ["O", "4a", 0, 0.2954, 0.2468], ["O", "4a", 0, 0.3985, 0.7515], ["O", "4a", 0, 0.403, 0.267], ["O", "4a", 0, 0.4978, 0.7411]], "relaxed_in": "r²SCAN", "starting_structure": "a calculated one from the Materials Project"}, "ground_state": {"method": "r²SCAN", "program": "dft", "energy_above_hull_meV_per_atom": 0, "band_gap_eV": 3.5, "band_gap_with_spin_orbit_eV": 3.46, "magnetic_order": "none"}, "notes_on_the_results": {"notes": ["Under pressure the structure rearranges, with atoms moving by up to 0.15 Å, so the numbers that follow may be far off, and don't count as results. With 2% less and more volume (steps of 0.02 in ln V), and the shape and atoms relaxed, the pressure changes by +2.13 and −2.53 GPa, which is a bulk modulus of 116 GPa. Each 1% of volume changes a by 0.11%, b by 0.59% and c by 0.30%. The r²SCAN gap changes by +96 meV when squeezed and by −42 meV when stretched. Those make no single slope. The squeezed side alone gives a dE/d ln V of −4.80 eV and the stretched side −2.09, and neither counts as a result. The least direct gap changes by +96 meV when squeezed and by −42 meV when stretched. Those make no single slope. The squeezed side alone gives a dE/d ln V of −4.80 eV and the stretched side −2.09, and neither counts as a result."]}, "run_times": {"this_property": ["r²SCAN relaxation in a fixed cell, 8 runs (22 atoms, 160 k-points): from 47 s (1 step) to 6.6 min (15 steps) on 16 vCPUs (AMD EPYC), summing to 29 min.", "r²SCAN single point with band energies, 3 runs (22 atoms, 40 k-points, bands at 33 k-points): 9 to 24 s each on 16 vCPUs (AMD EPYC), summing to 57 s.", "Together these used 7.9 vCPU-hours."]}}